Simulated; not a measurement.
{"formula": "Ba2Gd2O5", "space_group": "P4mm", "property": "shifts of the vibrations at Γ with pressure", "method": {"name": "harmonic modes at Γ, from force constants by displacements in r²SCAN, in cells with 2% less and more volume, with the shape and atoms relaxed, in the same magnetic order", "program": "The DFT code, with our own scripts for the modes and their slopes", "known_error": "We haven't tested a magnet's slopes against measurement, but in 14 insulators without moments, half of 62 measured slopes, all under 10 cm⁻¹ per GPa, were met within 0.4."}, "notes": ["A Grüneisen parameter is −d ln ν/d ln V, and a slope is that times the frequency over the bulk modulus, both at zero pressure and 0 K.", "Under 50 cm⁻¹ neither a Grüneisen parameter nor a slope counts as a value, since a small error in the forces can change them much.", "In our tests, two codes' Grüneisen parameters differed by up to 0.15 for lines above 170 cm⁻¹, and mostly by up to 0.4 for those from 90 to 150, and none under 90 was compared. For a line near 90 cm⁻¹ that pressure softens fast, they were −5.9 and −4.4.", "Polar modes are taken at their transverse frequencies.", "The remaining notes are on the crystal's structure and ground state.", "The gap in r²SCAN is typically 20 to 30% too narrow, by our tests.", "r²SCAN can choose the wrong magnetic order, or give one to a crystal that really has none."], "caution": "Some of these results are doubtful; see the notes after them.", "structure": {"cell": {"a": 4.452, "c": 8.591}, "sites": [["Ba", "1a", 0, 0, 0], ["Ba", "1a", 0, 0, 0.4594], ["Gd", "1b", 0.5, 0.5, 0.1974], ["Gd", "1b", 0.5, 0.5, 0.6958], ["O", "1b", 0.5, 0.5, 0.9467], ["O", "2c", 0.5, 0, 0.2131], ["O", "2c", 0.5, 0, 0.6284]], "relaxed_in": "r²SCAN", "starting_structure": "a calculated one from the Alexandria database"}, "values": {"highest_mode_slope_cm-1_per_GPa": 11.1, "highest_mode_gruneisen_parameter": 1.14, "least_gruneisen_parameter_of_modes_from_50_cm-1": -1.47, "modes": [{"frequency_cm-1": 29, "symmetry": "E", "allowed_in": "Raman and infrared", "gruneisen_parameter": null, "slope_cm-1_per_GPa": null, "kinetic_energy_and_motion": "Ba 71%"}, {"frequency_cm-1": 33, "symmetry": "B1", "allowed_in": "Raman", "gruneisen_parameter": null, "slope_cm-1_per_GPa": null, "kinetic_energy_and_motion": "O 100%"}, {"frequency_cm-1": 74, "symmetry": "E", "allowed_in": "Raman and infrared", "gruneisen_parameter": 1.1, "slope_cm-1_per_GPa": 1.3, "kinetic_energy_and_motion": "Gd 48%, O 35%, Ba 17%"}, {"frequency_cm-1": 91, "symmetry": "A1", "allowed_in": "Raman and infrared", "gruneisen_parameter": -1.1, "slope_cm-1_per_GPa": -1.5, "kinetic_energy_and_motion": "Ba 74%, Gd 17%"}, {"frequency_cm-1": 114, "symmetry": "E", "allowed_in": "Raman and infrared", "gruneisen_parameter": 0.7, "slope_cm-1_per_GPa": 1.3, "kinetic_energy_and_motion": "Ba 56%, Gd 39%"}, {"frequency_cm-1": 117, "symmetry": "A1", "allowed_in": "Raman and infrared", "gruneisen_parameter": 2.0, "slope_cm-1_per_GPa": 3.5, "kinetic_energy_and_motion": "Ba 65%, Gd 30%"}, {"frequency_cm-1": 147, "symmetry": "E", "allowed_in": "Raman and infrared", "gruneisen_parameter": -0.9, "slope_cm-1_per_GPa": -2.0, "kinetic_energy_and_motion": "O 95%"}, {"frequency_cm-1": 170, "symmetry": "A1", "allowed_in": "Raman and infrared", "gruneisen_parameter": 0.65, "slope_cm-1_per_GPa": 1.7, "kinetic_energy_and_motion": "Gd 74%"}, {"frequency_cm-1": 175, "symmetry": "E", "allowed_in": "Raman and infrared", "gruneisen_parameter": -0.54, "slope_cm-1_per_GPa": -1.4, "kinetic_energy_and_motion": "O 56%, Gd 32%"}, {"frequency_cm-1": 191, "symmetry": "A1", "allowed_in": "Raman and infrared", "gruneisen_parameter": -1.47, "slope_cm-1_per_GPa": -4.2, "kinetic_energy_and_motion": "O 76%, Gd 19%"}, {"frequency_cm-1": 217, "symmetry": "B1", "allowed_in": "Raman", "gruneisen_parameter": 0.33, "slope_cm-1_per_GPa": 1.1, "kinetic_energy_and_motion": "O 100%"}, {"frequency_cm-1": 260, "symmetry": "E", "allowed_in": "Raman and infrared", "gruneisen_parameter": 1.07, "slope_cm-1_per_GPa": 4.2, "kinetic_energy_and_motion": "O 88%"}, {"frequency_cm-1": 369, "symmetry": "A1", "allowed_in": "Raman and infrared", "gruneisen_parameter": 0.02, "slope_cm-1_per_GPa": 0.1, "kinetic_energy_and_motion": "O 87%"}, {"frequency_cm-1": 374, "symmetry": "E", "allowed_in": "Raman and infrared", "gruneisen_parameter": 1.57, "slope_cm-1_per_GPa": 9.0, "kinetic_energy_and_motion": "O 99%; stretches Gd–O"}, {"frequency_cm-1": 467, "symmetry": "E", "allowed_in": "Raman and infrared", "gruneisen_parameter": 1.26, "slope_cm-1_per_GPa": 9.0, "kinetic_energy_and_motion": "O 95%; stretches Gd–O"}, {"frequency_cm-1": 640, "symmetry": "A1", "allowed_in": "Raman and infrared", "gruneisen_parameter": 1.14, "slope_cm-1_per_GPa": 11.1, "kinetic_energy_and_motion": "O 97%; stretches Gd–O"}], "bulk_modulus_GPa": 66, "percent_change_of_axes_for_1_percent_of_volume": {"a": 0.17, "c": 0.66}}, "ground_state": {"method": "r²SCAN", "program": "dft", "energy_above_hull_meV_per_atom": 105, "magnetic_order": "antiferromagnetic"}, "notes_on_the_results": {"notes": ["The line at 33 cm⁻¹ would turn imaginary within the range of volume, so its slope holds only close to the relaxed crystal.", "Its harmonic spectrum, by frozen waves, has a mode of 107i cm⁻¹ at R, so the crystal may distort at 0 K, and all of this is for the undistorted structure.", "The remaining notes are on the crystal's structure and ground state.", "Another structure of this formula, one built by analogy in space group Pbam, lies 55 meV per atom below the crystal."]}, "run_times": {"this_property": ["r²SCAN relaxation in a fixed cell, 5 runs (18 atoms, 108 k-points, spin-polarised): from 23 s (4 steps) to 41 s (6 steps) on 16 vCPUs (AMD EPYC), summing to 2.6 min.", "r²SCAN finite-difference Γ-point phonons with their ground state, 3 runs (18 atoms, 54 k-points, spin-polarised): 6.7 to 8.6 min each on 16 vCPUs (Intel Xeon), summing to 22 min.", "Together these used 6.6 vCPU-hours."]}}